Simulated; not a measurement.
{"formula": "Sr2GeO4", "space_group": "P2_1/c", "property": "pair of antisites", "of": {"defect": "Ge and Sr on each other's sites", "charge": 0}, "method": {"name": "r²SCAN supercell, relaxed in a fixed cell", "program": "dft", "known_error": "It wasn't checked against measurement; in seven tests a larger cell changed it by up to 0.34 eV, and may change it by more where the two atoms aren't neighbours or leave their sites."}, "notes": ["Two nearby atoms of unlike elements, from among Ge and Sr, were exchanged in a supercell of 112 atoms that repeats every 12.3 Å, and all atoms were relaxed in the fixed cell.", "Only the neutral defect was calculated, though in a crystal with a gap a charged one may cost less.", "An element's sites are numbered in the order in which the structure lists them.", "The remaining notes are on the crystal's structure and ground state.", "The gap in r²SCAN is typically 20 to 30% too narrow, by our tests."], "values": {"energy_to_exchange_two_nearby_atoms_eV": 6.25}, "structure": {"cell": {"a": 5.843, "b": 7.218, "c": 11.095, "beta": 116.92}, "sites": [["Sr", "4e", 0.0193, 0.0028, 0.3002], ["Sr", "4e", 0.2994, 0.6535, 0.571], ["Ge", "4e", 0.347, 0.217, 0.5821], ["O", "4e", 0.1437, 0.1693, 0.1379], ["O", "4e", 0.2653, 0.1709, 0.9253], ["O", "4e", 0.2754, 0.5176, 0.061], ["O", "4e", 0.3268, 0.7472, 0.3081]], "relaxed_in": "r²SCAN", "starting_structure": "a calculated one from the Materials Project"}, "ground_state": {"method": "r²SCAN", "program": "dft", "energy_above_hull_meV_per_atom": 0, "magnetic_order": "none"}, "notes_on_the_results": {"notes": ["The cheapest pair is Ge–Sr2 (3.50 Å), whose exchange takes 6.25 eV.", "The mean distance to the atoms that were nearest to each site goes from 1.76 to 2.37 Å with Sr on Ge's site (4 O, which end at 2.26 to 2.53 Å) and from 2.54 to 1.79 Å with Ge on Sr2's site (4 O). The distances that shorten by 0.4 Å or more, to under 3.6 Å, are 1 Ge–O from 2.58 to 1.73 Å, 1 Ge–O from 2.38 to 1.76 Å, 1 Ge–O from 2.66 to 1.83 Å, 1 Ge–O from 2.53 to 1.83 Å, 1 O–Sr from 3.55 to 2.63 Å, 1 Ge–O from 3.55 to 1.93 Å and 14 more, which may include new bonds. Besides, 1 Ge and 6 O move by 0.6 to 1.4 Å.", "The crystal's gap in r²SCAN is 4.50 eV, and the swap leaves 12.0 electrons in it, about 0.5 eV above the valence band. Its empty levels lie down to about 0.3 eV under the conduction band, and further filled levels lie up to about 0.2 eV above the valence band.", "A learned potential (PET-OMat) gave DFT its first guesses, and looked for other minima only for other pairs. Also relaxed: Ge–Sr2 (3.48 Å), 0.15 eV higher; Ge–Sr1 (3.37 Å), 0.33 eV higher; Ge–Sr1 (3.68 Å), 0.53 eV higher. Further pairs were relaxed only with that potential, which can't rule out Ge–Sr2 (3.16 Å), Ge–Sr2 (3.35 Å) and Ge–Sr1 (3.23 Å)."]}, "run_times": {"this_property": ["The learned potential PET-OMat, relaxations of a supercell with an antisite pair (112 atoms, 7 defect positions): 4.2 min on 16 vCPUs (AMD EPYC).", "r²SCAN relaxation in a fixed cell, 5 runs (112 atoms, 4 k-points): from 52 s (7 steps) to 1.8 min (13 steps) on 16 vCPUs (AMD EPYC), summing to 5.8 min.", "r²SCAN single point, 10 runs: from 10 s (28 atoms, 48 k-points) to 70 s (112 atoms, 12 k-points) on 16 vCPUs (AMD EPYC), summing to 8.6 min.", "r²SCAN single point (28 atoms, 16 k-points): 17 s on 4 vCPUs (AMD EPYC).", "Together these used 5.0 vCPU-hours.", "Its runs, timed or not, include those on the perfect crystal."]}}